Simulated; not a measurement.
{"formula": "SrCaAg2P2", "space_group": "P-3m1", "property": "electronic permittivity and Born charges", "method": {"name": "HSE06 perturbation theory, with the ions held, on the structure from r²SCAN", "program": "dft", "known_error": "In our tests of HSE06 on 19 crystals without moments, the electronic permittivity was typically 2% from the measured one, and at worst 35% too low."}, "notes": ["The indices and the reflectance, at normal incidence, hold well below the gap and above the vibrations, and the polarisability is by Clausius and Mossotti's relation. A single permittivity is a mean over directions, and the single index and the reflectance follow from the mean electronic permittivity. The principal indices are listed lowest first, and the birefringence is their spread.", "Tensors have x along a and y in the plane of a and b, and a Born tensor is that of the atom at its site's listed position, with a row for each direction of the field.", "The structure's stability wasn't tested in HSE06."], "caution": "Some of these results are doubtful; see the notes after them.", "structure": {"cell": {"a": 4.366, "c": 8.008}, "sites": [["Sr", "1a", 0, 0, 0], ["Ca", "1b", 0, 0, 0.5], ["Ag", "2d", "1/3", "2/3", 0.2678], ["P", "2d", "1/3", "2/3", 0.7399]], "relaxed_in": "r²SCAN", "starting_structure": "a calculated one from the Open Quantum Materials Database"}, "values": {"electronic_permittivity": 10.3, "refractive_index": 3.21, "principal_refractive_indices": [2.884, 3.359, 3.359], "birefringence": 0.475, "reflectance_below_the_gap": 0.275, "electronic_polarisability_Å3_per_formula_unit": 23.9, "electronic_permittivity_tensor": [[11.3, 0, 0], [0, 11.3, 0], [0, 0, 8.32]], "born_charges_e": [{"site": "Sr", "mean": 2.58, "tensor": [[2.34, 0, 0], [0, 2.34, 0], [0, 0, 3.08]]}, {"site": "Ca", "mean": 2.44}, {"site": "Ag", "mean": 0.63, "tensor": [[0.84, 0, 0], [0, 0.84, 0], [0, 0, 0.22]]}, {"site": "P", "mean": -3.14, "tensor": [[-3.23, 0, 0], [0, -3.23, 0], [0, 0, -2.98]]}]}, "ground_state": {"method": "r²SCAN", "program": "dft", "energy_above_hull_meV_per_atom": 11, "magnetic_order": "none"}, "notes_on_the_results": {"notes": ["Where the gap without exact exchange is narrow or closed, as it is here, HSE06's electronic permittivity can be far off.", "The remaining notes are on the crystal's structure and ground state.", "At its size, the gap in r²SCAN is typically 20 to 40% too narrow, by our tests, and can be under half the real one."]}, "run_times": {"this_property": ["HSE06 single point (6 atoms, 75 k-points): 7 s on 16 vCPUs (AMD EPYC).", "HSE06 DFPT permittivity and Born charges with their ground state (6 atoms, 75 k-points, 2,400-point k-mesh for the field's response in a reduced basis, 18-point k-mesh for the exact exchange in that response): 7.7 min on 32 vCPUs (AMD EPYC).", "Together these used 4.1 vCPU-hours."]}}